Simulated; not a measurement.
{"property": "core-level binding energies and their shifts (XPS)", "surface": "bare W(110)", "species": "What this step leaves on the surface.", "step": "Dissociative adsorption, on bare W(110): AlMe₂(OiPr) monomer dissociates at its bond to Me", "equation": "AlMe₂(OiPr) → AlMe(OiPr)* + Me*", "notation": "A star marks what is bound to the surface. Me is methyl and OiPr is isopropoxo. AlMe₂(OiPr) arrives as a monomer. Such compounds can form dimers or chains, and the energies leave out what it takes to part those.", "molecules": ["AlMe₂(OiPr), isopropoxodimethylaluminium (DMAI)"], "structure_from": "r²SCAN+rVV10 in our DFT code relaxed it, after a search with a learned potential. In that functional the step's energy is -3.57 eV, where a negative one is downhill. That doesn't show that the step occurs, and the product may have lower forms.", "series": ["Core levels after a step on several surfaces: AlMe₂(OiPr) monomer dissociates at its bond to Me, changing the surface", "Core levels after a step on bare W(110): a precursor of Al dissociates at its bond to Me, changing the rest of the precursor"], "slab": "The slab was cut from the bulk crystal, with 4 atomic layers. The lowest 2 are held at the bulk's places. Here its cell has 64 W, Al, 5 C, 13 H and O in all, on 1.13 nm², which makes 0.88 of the added species per nm².", "definition": "A binding energy is the energy that takes one electron out of that atom's core shell, with the other electrons relaxed and the nuclei held, as in the main line of an X-ray photoelectron spectrum (XPS). It counts from the Fermi level. For a shift from a gas, the clean face's work function is added. A shift is this line less the other, so that a positive one is a higher binding energy. Its initial-state part is the change in the depth of the shell's Kohn–Sham level without a hole, and its final-state part is the rest, which is negative where the hole is better screened. Satellites, multiplets and vibrations are left out.", "method": "Plane-wave PAW DFT in VASP 6.6.1, in r²SCAN, RPBE and PBEsol, all on that one structure, with a cutoff of 450 eV, real-space projectors, Gaussian smearing of 0.15 eV, a Γ-centred 3×3 mesh, and the Coulomb kernel cut off across the vacuum. The PAW files are W_sv_GW, Al_GW, C, H and O. Each energy is the difference of two self-consistent total energies, with and without the hole (ΔSCF). The hole is spherical and has no spin, and the rest of the core is frozen. The runs have no spin. The electron goes to the Fermi level. Our own classical correction, for a charge and its mirror image with the calculated dipole, takes out the repulsion of the hole's periodic images. Charges are Bader's, from critic2, and count the hole's own. They're only a rough guide to a shift, since a hole makes its atom's basin swell, and the border between two atoms of one element moves easily. So a species' gain of Bader electrons overstates what the hole draws from the slab, most of all where its atom is bonded to the surface. A bond here is a distance within about 0.4 Å of the sum of two covalent radii. For H that is 0.3 Å, so a line's fragment may be named without an H that bridges to the surface.", "scale": "The calculation gives only differences, so each functional is made to match one measured line of each element, which no shift depends on: Al 2p3/2 at 72.7 eV from the Fermi level in aluminium (as given by Preobrajenski et al., 2021); O 1s at 539.9 eV in H2O gas (as given by Ozaki et al., 2016); C 1s at 290.84 eV in CH4 gas (as given by Wang and Chong, 2025); W 4f7/2 at 31.4 eV from the Fermi level in tungsten (as given by the X-Ray Data Booklet).", "known_errors": "Our lab check was on faces of metals, clean and with atoms or small molecules. r²SCAN missed 19 measured shifts of the substrate's own top atoms by 0.07 eV on average, or 20% of their mean size (RPBE by 0.06 eV and PBEsol by 0.06 eV), and by 0.1 at most, and had the right sign in 15 of the 15 of 0.2 eV or more. It missed 34 binding energies by 0.20 eV on average, or 0.05% (RPBE by 0.26 eV and PBEsol by 0.27 eV), and by 0.7 at most. In a change of those from one species or surface to another it missed by 0.29 eV, or 23% of the changes' mean size. That met our own marks. It had no case like this one, with such a species on this sort of substrate, so these values' errors may be larger. The scale of Al is set in a metallic crystal, and carries over to other materials less well. On such scales r²SCAN's binding energies of gases were off from measurements by -0.1 to +0.1 eV for Sn, -1.2 to -0.3 eV for Ti, -1.1 to -0.3 eV for Cr, +0.3 to +0.4 eV for Fe and +0.2 to +0.9 eV for Co (at most 0.3%), and no other element was tested. A distance between such a line and another element's has that error too, and shifts between like compounds should be surer. On the molecules by which we chose the PAW files, r²SCAN's shifts differed on average from those of all-electron PySCF, whose whole core relaxes, by 0.15 eV for Al (6%; 6 molecules; 0.09 eV in the final-state part alone), 0.03 eV for O (2%; 8 molecules; 0.05 eV in the final-state part alone), 0.05 eV for C (1%; 10 molecules; 0.03 eV in the final-state part alone) and 0.07 eV for W (1%; 4 molecules; 0.03 eV in the final-state part alone). In tests on Al, Cu or Ru, a line moved by 0.02 eV on average and 0.07 at most with the holes twice as far apart, at the same coverage (6 holes, in PBEsol); by 0.01 eV on average and 0.02 at most with a finer k-mesh (6 holes, in PBEsol); by 0.04 eV on average and 0.14 at most with a cutoff of 600 eV and exact projectors (6 holes, in r²SCAN). At the top of a tall species the holes' distance moved one by 0.11 eV. No thicker slab of a metal was tested. No shift of a surface species from a free molecule was checked against measurements, and such a one also has the error of the face's vacuum level. The lines are for this coverage, and include the field of the species in the other cells. In three PBEsol tests outside metals, a quarter of the coverage moved a line by 0.14 to 0.37 eV, or 14 to 27% of the species' change to the vacuum level. A line also depends on its structure: bonds 0.02 Å shorter moved one molecule's Hf 4f by 0.22 eV.", "substrate": {"about": "Its own lines are of a hole in a supercell of 64 atoms of the bulk crystal, at the slab's calculated lattice. The scales' crystals have lattices of their own, so even a pure metal's line can differ a little from the one that sets its scale.", "binding_energy_eV": {"W 4f7/2": {"r²SCAN": 31.39, "RPBE": 31.39, "PBEsol": 31.39}}, "clean_face's_work_function_eV": {"r²SCAN": 4.92, "RPBE": 4.68, "PBEsol": 4.92}, "work_function_with_the_species_in_r²SCAN_eV": 3.95}, "lines": [{"line": "Al 2p3/2", "atom": "Al1", "which_is": "Al in C4H10AlO, bonded to O and C, and to 2 W of the surface", "atoms_like_it_with_itself": 1, "bond_lengths_ang": {"O": [1.82], "C": [1.96], "surface W": [2.65, 2.94]}, "height_over_the_clean_face's_outermost_heavy_atom_ang": 2.2, "binding_energy_eV": {"r²SCAN": 72.67, "RPBE": 72.73, "PBEsol": 72.73}, "shifts": [{"from": "free AlMe2(OiPr)'s Al bonded to O and 2 C", "eV": {"r²SCAN": -1.85, "RPBE": -1.93, "PBEsol": -1.73}, "initial-state_part_in_r²SCAN_eV": 1.4, "final-state_part_in_r²SCAN_eV": -3.25}], "in_r²SCAN": {"bader_charge_without_and_with_the_hole_e": [1.78, 0.96], "species'_gain_of_bader_electrons_with_the_hole": 1.65, "correction_for_the_hole's_images_already_included_eV": -0.01}}, {"line": "O 1s", "atom": "O2", "which_is": "O in C4H10AlO, bonded to C and Al, and to W of the surface", "atoms_like_it_with_itself": 1, "bond_lengths_ang": {"C": [1.44], "Al": [1.82], "surface W": [2.11]}, "height_over_the_clean_face's_outermost_heavy_atom_ang": 2.2, "binding_energy_eV": {"r²SCAN": 531.65, "RPBE": 531.65, "PBEsol": 531.82}, "shifts": [{"from": "free AlMe2(OiPr)'s O bonded to C and Al", "eV": {"r²SCAN": -0.24, "RPBE": -0.36, "PBEsol": -0.19}, "initial-state_part_in_r²SCAN_eV": 2.61, "final-state_part_in_r²SCAN_eV": -2.85}], "in_r²SCAN": {"bader_charge_without_and_with_the_hole_e": [-1.36, -0.84], "species'_gain_of_bader_electrons_with_the_hole": 0.68, "correction_for_the_hole's_images_already_included_eV": -0.02}}, {"line": "C 1s", "atom": "C3", "which_is": "C in CH3, bonded to 3 H, and to 3 W of the surface", "atoms_like_it_with_itself": 1, "bond_lengths_ang": {"H": [1.11, 1.12, 1.12], "surface W": [2.27, 2.42, 2.42]}, "height_over_the_clean_face's_outermost_heavy_atom_ang": 1.7, "binding_energy_eV": {"r²SCAN": 284.48, "RPBE": 284.54, "PBEsol": 284.59}, "shifts": [{"from": "free AlMe2(OiPr)'s C bonded to 3 H and Al", "eV": {"r²SCAN": -0.18, "RPBE": -0.34, "PBEsol": -0.17}, "initial-state_part_in_r²SCAN_eV": 3.05, "final-state_part_in_r²SCAN_eV": -3.23}], "in_r²SCAN": {"bader_charge_without_and_with_the_hole_e": [-0.65, -1.31], "species'_gain_of_bader_electrons_with_the_hole": 0.63, "correction_for_the_hole's_images_already_included_eV": 0.0}}, {"line": "C 1s", "atom": "C4", "which_is": "C in C4H10AlO, bonded to H, O and 2 C", "atoms_like_it_with_itself": 1, "bond_lengths_ang": {"H": [1.11], "O": [1.44], "C": [1.51, 1.51]}, "height_over_the_clean_face's_outermost_heavy_atom_ang": 3.0, "binding_energy_eV": {"r²SCAN": 286.3, "RPBE": 286.25, "PBEsol": 286.28}, "shifts": [{"from": "free AlMe2(OiPr)'s C bonded to H, O and 2 C", "eV": {"r²SCAN": -0.68, "RPBE": -0.86, "PBEsol": -0.74}, "initial-state_part_in_r²SCAN_eV": 1.81, "final-state_part_in_r²SCAN_eV": -2.49}], "in_r²SCAN": {"bader_charge_without_and_with_the_hole_e": [0.5, -0.56], "species'_gain_of_bader_electrons_with_the_hole": 0.59, "correction_for_the_hole's_images_already_included_eV": -0.04}}, {"line": "C 1s", "atom": "C5", "which_is": "C in C4H10AlO, bonded to 3 H and Al", "atoms_like_it_with_itself": 1, "bond_lengths_ang": {"H": [1.09, 1.09, 1.09], "Al": [1.96]}, "height_over_the_clean_face's_outermost_heavy_atom_ang": 4.1, "doubt": "The hole draws much of an electron from the slab, although it lies over 4 Å above the surface. That state may be weak in a spectrum, whose main line would then lie higher.", "binding_energy_eV": {"r²SCAN": 283.55, "RPBE": 283.65, "PBEsol": 283.67}, "shifts": [{"from": "free AlMe2(OiPr)'s C bonded to 3 H and Al", "eV": {"r²SCAN": -1.11, "RPBE": -1.23, "PBEsol": -1.09}, "initial-state_part_in_r²SCAN_eV": 0.93, "final-state_part_in_r²SCAN_eV": -2.04}], "in_r²SCAN": {"bader_charge_without_and_with_the_hole_e": [-0.79, -1.36], "species'_gain_of_bader_electrons_with_the_hole": 0.8, "correction_for_the_hole's_images_already_included_eV": -0.14}}, {"line": "C 1s", "atom": "C6", "which_is": "C in C4H10AlO, bonded to 3 H and C", "atoms_like_it_with_itself": 2, "bond_lengths_ang": {"H": [1.09, 1.09, 1.09], "C": [1.51]}, "height_over_the_clean_face's_outermost_heavy_atom_ang": 3.8, "binding_energy_eV": {"r²SCAN": 284.96, "RPBE": 285.0, "PBEsol": 284.93}, "shifts": [{"from": "free AlMe2(OiPr)'s C bonded to 3 H and C", "eV": {"r²SCAN": -0.42, "RPBE": -0.57, "PBEsol": -0.47}, "initial-state_part_in_r²SCAN_eV": 1.47, "final-state_part_in_r²SCAN_eV": -1.89}], "in_r²SCAN": {"bader_charge_without_and_with_the_hole_e": [0.03, -1.1], "species'_gain_of_bader_electrons_with_the_hole": 0.5, "correction_for_the_hole's_images_already_included_eV": -0.1}}, {"line": "W 4f7/2", "atom": "W7", "which_is": "surface W bonded to H and 10 W, and to C of the species", "atoms_like_it_with_itself": 2, "bond_lengths_ang": {"H": [2.21], "W": "2.68 to 3.16", "species C": [2.42]}, "height_over_the_clean_face's_outermost_heavy_atom_ang": 0.0, "binding_energy_eV": {"r²SCAN": 31.24, "RPBE": 31.24, "PBEsol": 31.25}, "shifts": [{"from": "the substrate's own line", "eV": {"r²SCAN": -0.15, "RPBE": -0.15, "PBEsol": -0.15}, "initial-state_part_in_r²SCAN_eV": 0.01, "final-state_part_in_r²SCAN_eV": -0.16}], "in_r²SCAN": {"bader_charge_without_and_with_the_hole_e": [0.13, -0.45], "correction_for_the_hole's_images_already_included_eV": 0.0}}, {"line": "W 4f7/2", "atom": "W8", "which_is": "surface W bonded to 10 W, and to O of the species", "atoms_like_it_with_itself": 1, "bond_lengths_ang": {"W": "2.68 to 3.25", "species O": [2.11]}, "height_over_the_clean_face's_outermost_heavy_atom_ang": 0.1, "binding_energy_eV": {"r²SCAN": 31.45, "RPBE": 31.45, "PBEsol": 31.45}, "shifts": [{"from": "the substrate's own line", "eV": {"r²SCAN": 0.06, "RPBE": 0.06, "PBEsol": 0.06}, "initial-state_part_in_r²SCAN_eV": 0.21, "final-state_part_in_r²SCAN_eV": -0.15}], "in_r²SCAN": {"bader_charge_without_and_with_the_hole_e": [0.28, -0.31], "correction_for_the_hole's_images_already_included_eV": 0.0}}, {"line": "W 4f7/2", "atom": "W9", "which_is": "surface W bonded to 10 W, and to C of the species", "atoms_like_it_with_itself": 1, "bond_lengths_ang": {"W": "2.67 to 3.20", "species C": [2.27]}, "height_over_the_clean_face's_outermost_heavy_atom_ang": 0.0, "binding_energy_eV": {"r²SCAN": 31.16, "RPBE": 31.17, "PBEsol": 31.18}, "shifts": [{"from": "the substrate's own line", "eV": {"r²SCAN": -0.23, "RPBE": -0.22, "PBEsol": -0.21}, "initial-state_part_in_r²SCAN_eV": -0.11, "final-state_part_in_r²SCAN_eV": -0.12}], "in_r²SCAN": {"bader_charge_without_and_with_the_hole_e": [0.21, -0.37], "correction_for_the_hole's_images_already_included_eV": 0.0}}, {"line": "W 4f7/2", "atom": "W10", "which_is": "surface W bonded to 10 W, and to Al of the species", "atoms_like_it_with_itself": 2, "bond_lengths_ang": {"W": "2.67 to 3.25", "species Al": [2.65]}, "height_over_the_clean_face's_outermost_heavy_atom_ang": 0.0, "binding_energy_eV": {"r²SCAN": 30.95, "RPBE": 30.98, "PBEsol": 30.99}, "shifts": [{"from": "the substrate's own line", "eV": {"r²SCAN": -0.44, "RPBE": -0.41, "PBEsol": -0.4}, "initial-state_part_in_r²SCAN_eV": -0.33, "final-state_part_in_r²SCAN_eV": -0.11}], "in_r²SCAN": {"bader_charge_without_and_with_the_hole_e": [-0.51, -1.14], "range_of_the_like_atoms'_initial-state_shifts_from_this_one_eV": [0.0, 0.2], "correction_for_the_hole's_images_already_included_eV": 0.0}}], "agreement_of_the_functionals": {"shifts_whose_sign_they_agree_on": 9, "shifts_whose_sign_they_disagree_on": 0, "other_shifts_within_0.1_eV_of_zero_in_one_or_more": 1, "their_mean_span": "0.11 eV, or 20% of the shifts' mean size"}, "clean_face's_top_atoms'_binding_energies_in_r²SCAN_eV": ["W bonded to 10 W, 0.0 Å deep: 31.16", "W bonded to 14 W, 2.2 Å deep: 31.40"], "structure": {"about": "In Å, with z along the outward normal. The atoms with lines are numbered, and the rest of the species and the slab's nearest atoms follow.", "cell_ang": [[10.951, 0.0, 0.0], [-3.65, 10.325, 0.0], [0.0, 0.0, 22.0]], "atoms": ["Al1 0.00 0.00 0.00", "O2 1.49 1.06 -0.04", "C3 -0.83 4.74 -0.53", "C4 2.65 1.26 0.79", "C5 -0.65 -0.28 1.82", "C6 2.50 2.56 1.54", "W7 -0.58 6.47 -2.21", "W8 1.28 1.36 -2.12", "W9 0.40 3.89 -2.25", "W10 -0.57 -1.30 -2.24", "H -0.48 0.59 2.46", "H -0.14 -1.13 2.29", "H -1.72 -0.50 1.81", "H -1.79 4.33 -0.12", "H -0.78 5.78 -0.11", "H -0.03 4.18 0.00", "C 2.90 0.05 1.66", "H 3.84 0.17 2.20", "H 2.97 -0.85 1.05", "H 2.09 -0.07 2.39", "H 3.51 1.36 0.09", "H 2.35 3.39 0.85", "H 1.63 2.50 2.21", "H 3.39 2.76 2.14", "W -2.37 3.90 -2.21", "W 4.04 1.32 -2.26", "W 1.27 5.19 -4.40", "W 0.32 -3.83 -2.23", "W -0.54 2.60 -4.40", "W -1.48 9.00 -2.23", "W -1.47 -2.57 -4.43", "W -1.46 5.18 -4.40", "W 0.37 0.03 -4.41", "W 3.12 3.92 -2.27", "W 0.36 7.78 -4.41", "W -1.45 1.28 -2.22", "W -3.30 -1.24 -2.23", "W 2.19 2.61 -4.41", "W 2.20 6.48 -2.25", "W 1.28 -2.56 -4.39", "W -2.37 -3.83 -2.25", "W -2.38 0.02 -4.40", "W 1.26 9.05 -2.24", "W 3.09 0.03 -4.40"]}, "run_times": ["the ground state of a slab in VASP, in PBEsol and then RPBE and then r²SCAN (84 atoms): 5,976 s on 16 vCPUs (AMD EPYC).", "a core hole of a slab in VASP, in PBEsol and then RPBE and then r²SCAN, 10 runs (84 atoms): 5,063 to 11,678 s each on 16 vCPUs (AMD EPYC, Intel Xeon)."]}